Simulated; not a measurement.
{"formula": "LuCrPoO6", "space_group": "P-31c", "property": "magnetic ordering temperature, exchange couplings and magnons", "method": {"name": "r²SCAN linear response, with a classical Monte Carlo", "program": "The DFT code and UppASD 6.0.2", "known_error": "On insulators it came within a fifth of the measured ordering temperature for 10 of 16 in our first test, but within a quarter for only 3 of 11 in a second, where it gave 0.5 to 5 times the measured one."}, "notes": ["These values belong to the calculated collinear order, which may well not be the real one, and another order would have others.", "The spins are turned slightly, with all the electrons free to relax, and the energy is mapped on E = −Σ J e·e over pairs of unit vectors, so a positive J favours parallel spins.", "The response is on a k-mesh of 72 points, with 372 empty bands and a smearing of 0.05 eV.", "The model leaves out anisotropy, which can hold a collinear order against a small gain.", "The Curie–Weiss temperature is much rougher than an ordering temperature, and can have the wrong sign where couplings compete.", "A coupling's neighbours are the number of such pairs that an atom of its first site has, on average.", "With the same couplings, quantum spins S would have mean-field and Curie–Weiss temperatures (S + 1)/S times as large as these classical ones.", "For Cr, Mn, Fe and Ni, r²SCAN's couplings are about 1.1 to 1.7 times too strong (judging by Alaei et al., arXiv:2504.15764). Classical spins order too low, which partly hides that in the temperature.", "The values leave out spin–orbit coupling.", "The remaining notes are on the crystal's structure and ground state.", "Nearly all the compounds of Po from which the hull is built are copies of like elements' compounds, so a missing competing phase is likelier than usual.", "r²SCAN can choose the wrong magnetic order, or give one to a crystal that really has none."], "caution": "Some of these results are doubtful; see the notes after them.", "structure": {"cell": {"a": 5.243, "c": 9.454}, "sites": [["Lu", "2b", 0, 0, 0], ["Cr", "2c", "1/3", "2/3", 0.25], ["Po", "2d", "2/3", "1/3", 0.25], ["O", "12i", -0.0204, 0.3418, 0.6354]], "relaxed_in": "r²SCAN", "starting_structure": "a guess, made by putting other elements into another crystal's structure, with its cell estimated from like compounds, by learned potentials and a fit to DFT's volumes"}, "values": {"neel_temperature_K": null, "mean_field_temperature_K": null, "curie_weiss_temperature_K": -522, "model_keeps_the_order": false, "magnon_bandwidth_meV": null, "mean_spins_with_what_they_induce_μB": {"Cr": 2.65}, "chief_couplings": [{"pair": "Cr–Cr", "distance_Å": 5.24, "neighbours": 6, "spins": "67% opposed", "J_meV": -22.3}, {"pair": "Cr–Cr", "distance_Å": 5.61, "neighbours": 6, "spins": "33% opposed", "J_meV": 0.37}, {"pair": "Cr–Cr", "distance_Å": 9.08, "neighbours": 6, "spins": "67% opposed", "J_meV": -0.5}]}, "ground_state": {"method": "r²SCAN", "program": "dft", "energy_above_hull_meV_per_atom": 130, "magnetic_order": "antiferromagnetic"}, "notes_on_the_results": {"notes": ["In this calculation it is an insulator.", "All of one atom's couplings add up to: Cr +59.2 meV. In such a sum each counts as positive where it favours this order. The model fades them out between 7 and 14 Å, and each sum is of the faded ones, though the chief couplings are given whole. Pairs that the crystal's symmetry relates have different couplings in this order, which no Heisenberg model on a rigid lattice would give. The couplings are therefore averaged, and then add up to: Cr +45.7 meV. In the model, parallel spins lie 90 meV per spin above this order, with the structure held.", "Cooled in UppASD, the model ends in a spiral or canted state, 9.6 meV per spin below this order. That gain is 29.5% of the cooled state's energy. In that state the Cr–Cr pairs at 5.24 Å that are parallel in this order have a mean cosine of −0.50, and the Cr–Cr pairs at 5.24 Å that are opposed in this order have a mean cosine of −0.50. That is for the averaged couplings. With those that were calculated, a small turn lowers this order's energy.", "In a classical Monte Carlo (UppASD) the cooled state orders at 74 K, against 251 K in mean field. Since that state isn't the collinear order that was calculated, neither of its temperatures is given as a value. Couplings from small turns may not hold so far from the calculated order, so they suggest only that turning some spins would lower it. In two directions or three the order has next to no stiffness against a slow twist, since its couplings are weak there, or cancel. The Monte Carlo's figure then rests on what little holds the order together, and on the shape of the sample that was simulated, so it isn't given as a value. Whether and where the real crystal orders would also depend on quantum fluctuations and on the anisotropy, which is left out.", "The remaining notes are on the crystal's structure and ground state.", "A non-collinear magnetic order, of which none was calculated, is likely to be lower.", "The ground state's band edges weren't searched for again with spin–orbit coupling, so its gap with that may be too wide.", "Without a U, the gap in r²SCAN of a compound with moments on an open d shell can be several times too narrow."]}, "run_times": {"this_property": ["r²SCAN single point (36 atoms, 45 k-points, spin-polarised, light settings): 35 s on 16 vCPUs (Intel Xeon).", "r²SCAN single point with exchange couplings (36 atoms, 72 k-points, spin-polarised): 48 min on 16 vCPUs (Intel Xeon).", "UppASD, classical Heisenberg Monte Carlo temperature scan with the model's ground state (4 spins and 196 couplings per cell, supercells of some thousands of spins): 33 s on 16 vCPUs (Intel Xeon).", "Together these used 13 vCPU-hours."]}}